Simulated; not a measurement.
{"formula": "AgCu2TaS4", "space_group": "I-42m", "property": "elastic stiffness", "method": {"name": "r²SCAN, from the stresses under strains of about 1% with the atoms relaxed, at 0 K", "program": "dft", "known_error": "In our tests of r²SCAN on semiconductors and insulators without moments, the bulk modulus was typically 6% from the measured one (167 crystals), and the shear modulus 4%, mostly too high (57)."}, "notes": ["The constants are the independent ones, in Voigt's notation, with x along a and y in the plane of a and b.", "The first three moduli are a polycrystal's, as Hill's means of Reuss's and Voigt's bounds, and they give the sound speeds and the Debye temperature. The hydrostatic bulk modulus is a single crystal's, in the limit of zero pressure. The minimum conductivity is Cahill's estimate of what vibrations alone would carry in the same solid fully disordered, at high temperature, and isn't the crystal's.", "An elastically stable crystal can still have unstable vibrations.", "The values leave out spin–orbit coupling.", "The remaining notes are on the crystal's structure and ground state.", "r²SCAN puts Cu's and Ag's filled d levels too high, so such a compound's gap is typically 0.6 to 1.1 eV too narrow, and can close."], "structure": {"cell": {"a": 5.538, "c": 10.499}, "sites": [["Ag", "2a", 0, 0, 0], ["Cu", "4d", 0, 0.5, 0.25], ["Ta", "2b", 0, 0, 0.5], ["S", "8i", 0.2318, 0.2318, 0.3657]], "relaxed_in": "r²SCAN", "starting_structure": "a calculated one from the Alexandria database"}, "values": {"bulk_modulus_GPa": 75.3, "shear_modulus_GPa": 18.4, "young_modulus_GPa": 51.0, "poisson_ratio": 0.39, "elastically_stable": true, "elastic_constants_GPa": {"C11": 94.6, "C12": 63.9, "C13": 66.3, "C33": 95.7, "C44": 20.0, "C66": 24.2}, "density_g_per_cm3": 5.61, "hydrostatic_bulk_modulus_GPa": 75.3, "bulk_modulus_bounds_GPa": [75.3, 75.3], "shear_modulus_bounds_GPa": [18.0, 18.7], "universal_anisotropy_index": 0.2, "bulk_over_shear_modulus": 4.1, "young_moduli_along_x_y_z_GPa": [42.0, 42.0, 40.2], "linear_compressibilities_along_x_y_z_per_TPa": [4.61, 4.61, 4.06], "longitudinal_sound_speed_km_per_s": 4.22, "transverse_sound_speed_km_per_s": 1.81, "mean_sound_speed_km_per_s": 2.04, "debye_temperature_K": 224, "minimum_lattice_thermal_conductivity_W_per_m_K": 0.59}, "ground_state": {"method": "r²SCAN", "program": "dft", "energy_above_hull_meV_per_atom": 48, "magnetic_order": "none"}, "run_times": {"this_property": ["r²SCAN relaxation in a fixed cell for the elastic constants, 5 runs (8 atoms, 392 k-points): from 4 s (1 step) to 15 s (5 steps) on 16 vCPUs (AMD EPYC), summing to 53 s.", "r²SCAN single point for the elastic constants (8 atoms, 392 k-points): 17 s on 4 vCPUs (Intel Xeon).", "Together these used 15 vCPU-minutes."]}}